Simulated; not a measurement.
{"material": "amorphous SiO₂/largely crystalline HfO₂ with an oxide layer of 50% Na and 50% Ti", "family": "dipole layers between amorphous silica and largely crystalline hafnia", "design": {"dopant": "Ti", "codopant": "Na", "share": 50}, "added_cations_1e14_per_cm2": {"Na": 3.63, "Ti": 3.63}, "method": "Learned potentials made this structure. NEP89 quenched the two films, and PET-MAD relaxed them, and then, with every mass set to 25 u, melted the middle of the stack at 5000 K, held it at 3200 K for 4.5 ps, cooled it to 1400 K in 9 ps and then to 100 K, and relaxed it. r²SCAN at 500 eV (PAW, Γ point, dipole correction) then relaxed it for up to 12 steps, towards 0.12 eV/Å. Atoms tagged 0 stayed where the potentials put them, and those tagged 2 moved as one body. The undoped stacks' and crystalline oxides' values were calculated beforehand in the DFT code, with the same PAW files. A threshold shift is the vacuum step of a blank, which is the same stack with a layer of HfO₂, less this stack's.", "check_against_measurements": "This method missed its check: for six elements, differences between mean shifts were 0.32 V off, where 0.25 was allowed and predicting no change gives 0.44. That supports a large change's direction, and not its size. The other quantities are unchecked. No measured shift was compared for Na. Measured with Ti alone, in other stacks: about +0.25 V for 1 nm of its oxide (Maeng et al., Applied Physics Letters 96, 082905, 2010).", "limits": "There is no silicon channel, gate metal or fixed charge, and the layer was put at the interface by hand. The potentials have no explicit long-range electrostatics. PET-MAD's energies favour large dipoles more than r²SCAN's do, so it probably exaggerates differences between layers. The slab's free faces can set its gap. The melt's height is fixed by an assumed volume for each oxide, which the added thickness mostly repeats.", "note": "This is one small glass. Its step scatters from glass to glass by 0.6 to 1.2 V, depending on the layer, so only the mean of many is a prediction. A state's shares are as the DFT code divides it among the atoms, and another division would give other shares.", "zero_of_the_shifts": "The blank only adds HfO₂ to HfO₂, which should shift nothing, yet its vacuum step lies 0.26 ± 0.05 V from that of the stack with no layer, for an unknown cause. So the zero of these shifts is unsure by about that much, and those from the blank were mostly more negative than the measured ones.", "threshold_shift_of_all_cells_V": {"mean": -0.97, "standard_error": 0.075, "cells": 127, "mean_from_the_stack_with_no_layer": -0.704}, "r2SCAN": {"vacuum_step_hafnia_less_silica_eV": -0.829, "slab_gap_eV": 2.695, "highest_filled_state_shares": {"O": 0.95, "Si": 0.0, "Hf": 0.04, "Na": 0.0, "Ti": 0.01}, "lowest_empty_state_shares": {"O": 0.19, "Si": 0.0, "Hf": 0.04, "Na": 0.0, "Ti": 0.76}, "threshold_shift_V": -0.567, "largest_force_left_eV_per_angstrom": 0.1, "dopants": {"Na": {"effective_coordination_number": 4.36, "oxygen_bond_angstrom": 2.396, "share_of_its_oxygens_on_Si": 0.53, "share_of_its_oxygens_on_Hf": 0.47}, "Ti": {"effective_coordination_number": 4.72, "oxygen_bond_angstrom": 1.9, "share_of_its_oxygens_on_Si": 0.28, "share_of_its_oxygens_on_Hf": 0.67}}, "Si_O_Si_bridges": 43, "oxygens_on_one_Si": 10, "O_O_bonds": 0}, "structure_from_the_learned_potentials": {"cell_angstrom": [10.5, 10.5, 29.0], "elements": "O O Si O Si O O O O O Si Si O O O O O O O Si O O Si O O O O O Si O O O O Si O Si O Si O O Si O O O Si O O O Si O Si Si Si Si Si O O O O O O O O O Si Si Si Si O Si O Si O O O Hf O O O O O O O Hf Hf O O O O O Hf Hf O O O O O O Hf Hf O O Hf O Hf O O Hf Hf O Hf Hf O O Hf O Hf O O Hf O O O O O O Hf O Hf O O Hf O O O Hf O Hf Hf O O Hf Hf O Na Na Ti O Ti O Na O O Ti O O Na O O O O Ti", "tags": "111011001000011111000100110010101011101010011011010000000011000001111111212212121112222111212211112111111221122112221222212122221122111211222112111111111111111111", "positions_angstrom": [[2.123, 3.707, 12.151], [10.298, 4.729, 9.891], [1.391, 0.806, 9.567], [2.556, 7.418, 8.969], [2.508, 3.464, 13.69], [5.46, 1.644, 15.134], [2.048, 0.667, 8.142], [3.734, 3.728, 6.208], [1.375, 9.718, 10.06], [0.396, 8.59, 7.924], [4.088, 7.032, 8.618], [5.14, 9.681, 7.089], [4.251, 5.845, 7.531], [6.869, 3.629, 15.387], [1.358, 10.045, 15.004], [10.098, 1.009, 13.479], [0.268, 7.309, 10.242], [0.12, 5.742, 12.431], [7.866, 5.01, 7.819], [4.957, 4.532, 6.893], [5.914, 10.472, 8.291], [8.281, 10.486, 9.446], [1.022, 4.642, 8.782], [4.654, 8.32, 7.828], [8.783, 1.883, 11.236], [6.474, 9.004, 10.539], [7.579, 8.41, 8.12], [7.849, 2.363, 8.558], [0.773, 1.028, 14.685], [9.134, 9.117, 6.047], [1.94, 2.005, 14.085], [1.551, 3.405, 7.87], [6.828, 4.343, 10.139], [1.189, 8.236, 9.272], [7.948, 10.173, 12.424], [10.06, 6.019, 10.93], [7.328, 7.783, 12.791], [7.139, 3.821, 8.638], [4.392, 3.795, 10.834], [9.204, 5.132, 5.676], [2.806, 3.461, 10.72], [6.347, 9.361, 6.014], [3.873, 10.435, 6.416], [2.312, 4.692, 9.766], [6.672, 9.151, 12.192], [7.524, 7.031, 5.933], [5.88, 5.737, 12.05], [2.33, 1.928, 10.338], [2.306, 0.413, 6.558], [5.344, 9.418, 12.978], [7.704, 5.474, 6.271], [7.001, 9.549, 9.114], [0.225, 5.644, 6.064], [2.143, 3.384, 6.328], [7.676, 8.526, 6.494], [5.615, 3.677, 8.109], [6.231, 4.824, 5.864], [2.024, 1.841, 5.825], [4.848, 6.361, 9.883], [10.41, 1.458, 9.347], [0.423, 7.21, 5.608], [0.58, 5.734, 7.658], [1.295, 9.807, 5.892], [1.266, 4.502, 5.499], [0.193, 8.676, 6.332], [5.441, 5.032, 10.663], [7.408, 6.241, 12.424], [8.813, 1.476, 9.633], [8.46, 6.132, 11.162], [8.677, 1.055, 12.67], [7.733, 2.068, 13.518], [7.009, 2.042, 14.968], [9.21, 6.89, 21.666], [3.834, 8.282, 19.334], [7.461, 9.643, 23.44], [5.714, 8.354, 23.06], [4.056, 3.762, 13.983], [2.215, 4.37, 21.476], [2.01, 8.272, 17.589], [3.965, 1.96, 23.499], [0.896, 3.246, 18.83], [5.901, 2.598, 18.223], [7.835, 1.183, 16.024], [9.217, 3.112, 23.064], [0.462, 0.526, 21.966], [5.719, 4.362, 21.48], [0.466, 1.96, 23.493], [3.973, 0.251, 19.886], [0.53, 8.269, 19.662], [8.906, 2.542, 18.59], [9.212, 8.355, 23.059], [9.218, 9.311, 19.429], [3.958, 9.644, 23.434], [7.462, 7.203, 23.487], [7.164, 4.855, 17.573], [7.476, 8.217, 19.6], [4.654, 5.07, 17.196], [0.627, 7.016, 15.916], [7.462, 5.771, 21.96], [7.453, 1.209, 17.986], [7.42, 0.244, 19.807], [7.811, 5.329, 13.658], [5.685, 9.202, 19.386], [0.416, 0.321, 19.853], [2.177, 9.489, 19.363], [3.96, 7.205, 23.486], [3.963, 4.4, 23.432], [0.285, 1.424, 18.076], [4.785, 3.53, 15.775], [0.458, 9.646, 23.431], [3.961, 5.774, 21.96], [7.628, 6.809, 17.973], [0.467, 5.546, 19.859], [7.467, 1.958, 23.501], [3.963, 0.526, 21.972], [0.464, 4.401, 23.428], [3.799, 6.962, 17.679], [5.716, 9.613, 21.482], [2.213, 6.893, 21.662], [5.717, 3.109, 23.067], [2.216, 1.641, 21.678], [5.74, 7.561, 17.946], [5.712, 6.887, 21.67], [3.704, 7.826, 15.804], [2.21, 9.616, 21.476], [9.215, 4.366, 21.477], [2.216, 3.112, 23.062], [5.716, 1.637, 21.685], [4.045, 1.494, 18.232], [1.857, 7.442, 13.846], [9.213, 1.641, 21.68], [7.464, 0.524, 21.973], [3.384, 2.546, 16.677], [0.298, 1.736, 16.074], [9.286, 7.974, 17.875], [2.212, 8.357, 23.056], [1.818, 4.659, 14.548], [5.626, 4.475, 18.981], [0.462, 5.776, 21.954], [7.467, 4.399, 23.435], [9.207, 9.616, 21.48], [9.297, 4.346, 19.306], [0.493, 6.902, 18.101], [0.463, 7.205, 23.482], [5.194, 9.862, 15.177], [9.319, 3.806, 12.866], [8.083, 5.175, 15.544], [4.009, 5.615, 19.749], [0.653, 6.007, 14.231], [2.183, 0.532, 18.003], [1.006, 3.985, 16.499], [9.238, 0.097, 17.89], [2.158, 5.584, 17.943], [1.925, 8.318, 15.449], [7.694, 6.834, 15.939], [3.673, 3.163, 19.347], [4.221, 7.43, 13.263], [5.61, 0.036, 17.819], [9.572, 5.447, 17.701], [9.826, 4.884, 15.063], [7.495, 5.416, 19.829], [2.308, 4.417, 19.444]]}, "structure_after_r2SCAN": {"cell_angstrom": [10.5, 10.5, 29.0], "elements": "O O Si O Si O O O O O Si Si O O O O O O O Si O O Si O O O O O Si O O O O Si O Si O Si O O Si O O O Si O O O Si O Si Si Si Si Si O O O O O O O O O Si Si Si Si O Si O Si O O O Hf O O O O O O O Hf Hf O O O O O Hf Hf O O O O O O Hf Hf O O Hf O Hf O O Hf Hf O Hf Hf O O Hf O Hf O O Hf O O O O O O Hf O Hf O O Hf O O O Hf O Hf Hf O O Hf Hf O Na Na Ti O Ti O Na O O Ti O O Na O O O O Ti", "tags": "111011001000011111000100110010101011101010011011010000000011000001111111212212121112222111212211112111111221122112221222212122221122111211222112111111111111111111", "positions_angstrom": [[2.09, 3.767, 12.104], [10.291, 4.722, 9.882], [1.392, 0.8, 9.568], [2.556, 7.418, 8.969], [2.48, 3.537, 13.642], [5.408, 1.723, 15.01], [2.048, 0.667, 8.142], [3.734, 3.728, 6.208], [1.378, 9.714, 10.059], [0.396, 8.59, 7.924], [4.088, 7.032, 8.618], [5.14, 9.681, 7.089], [4.251, 5.845, 7.531], [6.855, 3.68, 15.3], [1.357, 10.119, 14.922], [10.075, 1.046, 13.436], [0.259, 7.309, 10.22], [0.078, 5.752, 12.394], [7.866, 5.01, 7.819], [4.957, 4.532, 6.893], [5.914, 10.472, 8.291], [8.288, 10.48, 9.424], [1.022, 4.642, 8.782], [4.654, 8.32, 7.828], [8.781, 1.888, 11.194], [6.452, 9.016, 10.526], [7.579, 8.41, 8.12], [7.849, 2.363, 8.558], [0.758, 1.096, 14.62], [9.134, 9.117, 6.047], [1.923, 2.068, 14.011], [1.551, 3.405, 7.87], [6.825, 4.342, 10.136], [1.189, 8.236, 9.272], [7.921, 10.199, 12.406], [10.032, 6.027, 10.896], [7.29, 7.818, 12.753], [7.139, 3.821, 8.638], [4.386, 3.793, 10.815], [9.204, 5.132, 5.676], [2.799, 3.472, 10.7], [6.347, 9.361, 6.014], [3.873, 10.435, 6.416], [2.319, 4.713, 9.745], [6.637, 9.192, 12.173], [7.524, 7.031, 5.933], [5.868, 5.747, 12.036], [2.318, 1.94, 10.327], [2.306, 0.413, 6.558], [5.302, 9.468, 12.94], [7.704, 5.474, 6.271], [7.001, 9.549, 9.114], [0.225, 5.644, 6.064], [2.143, 3.384, 6.328], [7.676, 8.526, 6.494], [5.615, 3.677, 8.109], [6.231, 4.824, 5.864], [2.024, 1.841, 5.825], [4.852, 6.358, 9.876], [10.412, 1.446, 9.316], [0.423, 7.21, 5.608], [0.58, 5.734, 7.658], [1.295, 9.807, 5.892], [1.266, 4.502, 5.499], [0.193, 8.676, 6.332], [5.434, 5.028, 10.657], [7.39, 6.281, 12.375], [8.819, 1.47, 9.607], [8.43, 6.185, 11.098], [8.652, 1.081, 12.63], [7.698, 2.119, 13.431], [6.96, 2.101, 14.871], [9.174, 6.981, 21.569], [3.79, 8.374, 19.247], [7.424, 9.734, 23.342], [5.677, 8.445, 22.962], [4.029, 3.866, 13.904], [2.179, 4.461, 21.379], [1.971, 8.359, 17.498], [3.928, 2.051, 23.401], [0.829, 3.357, 18.739], [5.857, 2.702, 18.101], [7.78, 1.228, 15.92], [9.18, 3.203, 22.967], [0.426, 0.617, 21.868], [5.682, 4.453, 21.382], [0.43, 2.051, 23.396], [3.941, 0.346, 19.784], [0.494, 8.368, 19.58], [8.847, 2.647, 18.468], [9.175, 8.446, 22.961], [9.176, 9.407, 19.335], [3.922, 9.736, 23.336], [7.426, 7.294, 23.389], [7.074, 4.98, 17.442], [7.432, 8.316, 19.509], [4.597, 5.164, 17.095], [0.579, 7.099, 15.835], [7.426, 5.862, 21.862], [7.409, 1.298, 17.878], [7.372, 0.346, 19.704], [7.831, 5.376, 13.594], [5.642, 9.3, 19.288], [0.372, 0.419, 19.756], [2.137, 9.585, 19.265], [3.923, 7.296, 23.388], [3.926, 4.491, 23.334], [0.232, 1.525, 17.996], [4.768, 3.621, 15.69], [0.422, 9.737, 23.333], [3.924, 5.864, 21.862], [7.585, 6.91, 17.879], [0.433, 5.652, 19.767], [7.43, 2.049, 23.403], [3.927, 0.617, 21.874], [0.428, 4.492, 23.33], [3.761, 7.052, 17.597], [5.68, 9.704, 21.384], [2.177, 6.984, 21.564], [5.68, 3.2, 22.969], [2.179, 1.732, 21.58], [5.695, 7.666, 17.844], [5.676, 6.978, 21.572], [3.662, 7.888, 15.71], [2.174, 9.707, 21.378], [9.178, 4.456, 21.379], [2.179, 3.203, 22.965], [5.679, 1.728, 21.587], [4.0, 1.584, 18.123], [1.816, 7.487, 13.761], [9.177, 1.732, 21.583], [7.428, 0.615, 21.875], [3.363, 2.618, 16.551], [0.27, 1.807, 16.0], [9.252, 8.078, 17.789], [2.175, 8.448, 22.958], [1.781, 4.723, 14.505], [5.586, 4.566, 18.871], [0.425, 5.866, 21.857], [7.431, 4.49, 23.337], [9.17, 9.707, 21.382], [9.283, 4.42, 19.231], [0.445, 6.999, 18.025], [0.427, 7.296, 23.384], [5.133, 9.941, 15.131], [9.311, 3.822, 12.855], [8.058, 5.24, 15.49], [3.965, 5.706, 19.643], [0.608, 6.066, 14.189], [2.134, 0.638, 17.924], [0.974, 4.056, 16.442], [9.198, 0.196, 17.802], [2.11, 5.671, 17.846], [1.89, 8.376, 15.357], [7.699, 6.917, 15.847], [3.622, 3.261, 19.222], [4.169, 7.488, 13.222], [5.566, 0.129, 17.712], [9.496, 5.553, 17.642], [9.802, 4.921, 15.03], [7.466, 5.498, 19.717], [2.27, 4.523, 19.354]]}, "run_times": ["melt and quench of 2 cells with the learned potential PET-MAD, 64 runs (162 atoms): 1,758 to 5,861 s each on 4 vCPUs (AMD EPYC, Intel Xeon).", "r²SCAN relaxation, 127 runs (162 atoms): 90 to 885 s each on 16 vCPUs (AMD EPYC, Intel Xeon).", "HSE06 single point, 4 runs (162 atoms): 445 to 780 s each on 16 vCPUs (AMD EPYC, Intel Xeon)."]}